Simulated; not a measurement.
{"formula": "NiIr2Zn", "space_group": "C2/m", "property": "electric field gradients and quadrupole couplings", "method": {"name": "r²SCAN", "program": "our DFT code", "known_error": "These runs use our DFT code's usual PAW data, as the ground state did."}, "notes": ["The gradients are for atoms at rest. Vzz is the tensor's principal value of largest size. A coupling is the size of eQVzz/h, for the isotope's tabulated quadrupole moment Q (Stone, IAEA, INDC(NDS)-0833, 2021).", "Spin–orbit coupling is left out, which can move the gradients at and beside Ir. In our tests it moved some heavy elements' by next to nothing, and Bi's in Bi₂Se₃ by over half.", "The gradients are those of the magnetic state, whose order, uneven filling of the orbitals or slight distortion can give a site a gradient or an asymmetry that the structure's symmetry forbids. Where it makes a site's atoms differ, the largest is given. An NQR line leaves out the hyperfine field of that order, which would split it.", "The remaining notes are on the crystal's structure and ground state.", "r²SCAN can give a metal moments that are too large, or that the real one lacks, and can choose the wrong order."], "caution": "Some of these results are doubtful; see the notes after them.", "values": {"sites": {"Ni": {"Vzz_1e21_V_per_m2": -1.31, "asymmetry": 0.58, "isotope": "61Ni", "quadrupole_coupling_size_MHz": 5.14, "highest_NQR_line_MHz": 2.72}, "Ir": {"Vzz_1e21_V_per_m2": 6.01, "asymmetry": 0.02, "Vzz_axis": "at 37° to its shortest bond (to Ni)", "isotope": "191Ir", "quadrupole_coupling_size_MHz": 118, "highest_NQR_line_MHz": 59.3}, "Zn": {"Vzz_1e21_V_per_m2": -5.67, "asymmetry": 0.3, "isotope": "67Zn", "quadrupole_coupling_size_MHz": 16.7, "highest_NQR_line_MHz": 4.93}}}, "structure": {"cell": {"a": 8.559, "b": 2.704, "c": 4.665, "beta": 100.88}, "sites": [["Ni", "2a", 0, 0, 0], ["Ir", "4i", 0.2521, 0, 0.7553], ["Zn", "2d", 0, 0.5, 0.5]], "relaxed_in": "r²SCAN", "starting_structure": "a calculated one from the Alexandria database"}, "ground_state": {"method": "r²SCAN", "program": "our DFT code", "energy_above_hull_meV_per_atom": 37, "magnetic_order": "ferromagnetic"}, "notes_on_the_results": {"notes": ["By Löwdin's projections in our DFT code, Ir's d orbitals hold 8.11 electrons, and dxy + dx²−y² − (dxz + dyz)/2 − dz² is −0.33, with z along the axis of Vzz. These counts move charge from anions to cations, so they compare only between sites with like neighbours, and to about 0.03 electron. A positive imbalance makes Vzz more positive, but uneven p orbitals, which aren't counted, often outweigh it.", "The gradient at Ir is less sure than the known error says.", "The gradient at Ni is less sure than the known error says. In our repeats of gradients over 0.3 × 10²¹ V/m² that passed our other checks, our DFT code's and VASP's sizes differed by over a quarter at 17 of 48 sites of Ni, against 4% of the sites of most other elements.", "At Ni and Zn, a coarser mesh of k-points may change the gradient by up to a quarter, or by 0.04 × 10²¹ V/m² where it is small."]}, "run_times": {"this_property": ["Our DFT code, r²SCAN single point with electric field gradients (4 atoms, 20,280 k-points, spin-polarised): 1.9 min on 16 vCPUs (Intel Xeon).", "Our DFT code, r²SCAN single point with electric field gradients on a coarser k-mesh as a check (4 atoms, 8,192 k-points, spin-polarised): 1.8 min on 16 vCPUs (Intel Xeon).", "Our DFT code, r²SCAN single point (4 atoms, 4,320 k-points, spin-polarised): 72 s on 16 vCPUs (AMD EPYC).", "Together these used 77 vCPU-minutes."]}}